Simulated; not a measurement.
{"material": "amorphous Al₀.₅B₀.₅O₀.₉₁N₀.₃₉ on 4H-SiC", "family": "amorphous insulators on GaN and silicon carbide", "design": {"channel": "4H-SiC", "host": "B", "guest": "Al", "share": 0.5, "nitrogen": 0.3}, "what": "one cell of amorphous Al₀.₅B₀.₅O₀.₉₁N₀.₃₉", "formula": "Al29B29N22O54", "method": "Quenched from the melt with the learned potential PET-MAD, which also gave the vibrations, and relaxed with its cell in r²SCAN (our DFT code). The gap with vibrations is from one snapshot, so its difference from the gap at rest is noisy. A gap is at Γ. It passes over one filled level for every 20 anions, and up to as many empty ones that are spread over fewer than ten atoms. The optical permittivity is from r²SCAN in VASP.", "check_against_measurements": {"summary": "Barriers for holes were compared with 18 photoemission values from three groups, mostly of simple oxides on GaN. A change of insulator within one group's values was 0.63 eV off, against 1.03 eV for predicting no change, but among the metal oxides alone it was hardly better than predicting no change. Barriers for electrons failed the same check (1.6 eV off, no better than no change), and oxynitrides, the interface's own dipole and the other properties are unchecked.", "properties": {"barrier for holes": {"bar": "missed, with an error in a change of 0.63 eV, where 0.5 was allowed and predicting no change gives 1.03", "least_change_taken_as_resolved": "0.65 eV"}}, "failed": {"barrier for electrons": "an error in a change of 1.63 eV, against a bar of 0.50 and 1.60 for predicting no change"}}, "known_limit": "Against 12 measured cases on GaN and SiC, ten of this method's conduction edges were within about 0.8 eV, as often high as low. MgO's was about 3 eV too low, and that of an oxide of Al and Ti 1.5 eV too high. So a change in the barrier for electrons between insulators was no better than predicting none.", "caveats": ["By our own rule, a cell is partly crystallised if its cations' strongest Bragg peak is over half a perfect crystal's. Glassy ones have 0.15 to 0.4 of it, and some lie between.", "The hybrid's gaps of these glasses can miss those of real films by about 2 eV either way. Silica's is 9.9 eV against a measured 8.9 (Afanas'ev and Stesmans, 2000), and MgO's barriers on GaN are 2.3 eV for holes and 0.1 for electrons, against a measured 1.2 and 2.8 (Supardan and colleagues, 2019)."], "quench_ps": 14.4, "partly_crystallised": false, "density_g_cm3": 2.476, "optical_permittivity_zz": 2.749, "gap_ev": {"r2scan": 4.244, "hse06": 5.234, "dielectric_dependent_pbe0": 7.011, "dielectric_dependent_pbe0_with_vibrations": 6.924}, "cations": {"Al": {"anions_around": 4.379, "median_bond_angstrom": 1.839}, "B": {"anions_around": 3.069, "median_bond_angstrom": 1.431}}, "largest_force_left_ev_angstrom": 0.046, "structure_from_learned_potential": {"lattice_angstrom": [[11.552, 0.0, 0.0], [0.0, 11.552, 0.0], [0.0, 0.0, 11.552]], "sites_fractional": [["O", 0.3913, 0.6154, 0.3055], ["Al", 0.0502, 0.8343, 0.1302], ["O", 0.6038, 0.9398, 0.762], ["O", 0.3167, 0.8519, 0.1699], ["Al", 0.5103, 0.5708, 0.2103], ["O", 0.9724, 0.9054, 0.8072], ["Al", 0.7995, 0.7718, 0.3829], ["Al", 0.86, 0.1863, 0.384], ["B", 0.8617, 0.5672, 0.4446], ["O", 0.0102, 0.8283, 0.5912], ["B", 0.303, 0.5679, 0.2626], ["N", 0.6981, 0.0455, 0.2005], ["N", 0.9644, 0.6346, 0.7117], ["N", 0.9167, 0.4486, 0.0267], ["B", 0.9886, 0.2163, 0.9205], ["O", 0.6206, 0.5253, 0.6292], ["B", 0.9298, 0.6488, 0.2421], ["B", 0.6765, 0.0342, 0.3337], ["B", 0.8651, 0.6336, 0.8068], ["O", 0.3099, 0.6914, 0.9483], ["Al", 0.6579, 0.8794, 0.6262], ["O", 0.3065, 0.3126, 0.0888], ["Al", 0.0751, 0.1081, 0.5207], ["O", 0.6093, 0.6767, 0.1893], ["B", 0.7248, 0.5108, 0.6894], ["N", 0.5085, 0.2455, 0.3292], ["O", 0.226, 0.5122, 0.2109], ["O", 0.1737, 0.7661, 0.7743], ["Al", 0.6205, 0.4905, 0.4554], ["O", 0.9165, 0.8694, 0.4192], ["N", 0.766, 0.0596, 0.4163], ["O", 0.3601, 0.7121, 0.7092], ["Al", 0.0776, 0.9712, 0.901], ["O", 0.5799, 0.6337, 0.4359], ["O", 0.54, 0.369, 0.505], ["B", 0.6562, 0.6559, 0.8478], ["O", 0.6747, 0.8146, 0.4685], ["Al", 0.6815, 0.1331, 0.918], ["Al", 0.3016, 0.0862, 0.8654], ["O", 0.7739, 0.2058, 0.0177], ["Al", 0.3673, 0.9626, 0.0805], ["B", 0.5884, 0.3208, 0.008], ["N", 0.4769, 0.0565, 0.1558], ["Al", 0.0285, 0.7882, 0.7345], ["Al", 0.7209, 0.2038, 0.1639], ["B", 0.0298, 0.3983, 0.0226], ["O", 0.7696, 0.0585, 0.7992], ["O", 0.5663, 0.7483, 0.6136], ["O", 0.4151, 0.8958, 0.9452], ["O", 0.6659, 0.3956, 0.9585], ["N", 0.2939, 0.0944, 0.0277], ["Al", 0.5695, 0.8884, 0.9132], ["O", 0.9037, 0.2814, 0.8527], ["O", 0.6166, 0.1666, 0.7759], ["O", 0.8485, 0.2798, 0.5044], ["B", 0.6594, 0.0564, 0.7326], ["N", 0.8628, 0.6308, 0.3344], ["Al", 0.4274, 0.1918, 0.0728], ["B", 0.2703, 0.4955, 0.6522], ["Al", 0.4609, 0.085, 0.3144], ["B", 0.1668, 0.2959, 0.6136], ["B", 0.6032, 0.7257, 0.5001], ["N", 0.8931, 0.6895, 0.9127], ["B", 0.8003, 0.771, 0.9535], ["O", 0.8266, 0.6638, 0.5385], ["O", 0.5803, 0.872, 0.133], ["O", 0.4595, 0.3164, 0.7592], ["O", 0.3295, 0.4648, 0.9061], ["O", 0.3914, 0.5156, 0.6278], ["O", 0.8138, 0.2575, 0.2629], ["O", 0.3034, 0.8778, 0.372], ["O", 0.0003, 0.1035, 0.8906], ["Al", 0.488, 0.6279, 0.6818], ["B", 0.5002, 0.2041, 0.8161], ["O", 0.6577, 0.0477, 0.6032], ["N", 0.2, 0.2001, 0.5421], ["B", 0.3044, 0.1706, 0.4887], ["O", 0.144, 0.9803, 0.4539], ["Al", 0.9015, 0.0183, 0.7328], ["O", 0.2131, 0.9733, 0.8258], ["O", 0.9949, 0.1103, 0.3858], ["O", 0.1179, 0.4841, 0.0252], ["N", 0.2602, 0.3719, 0.6593], ["N", 0.8116, 0.4239, 0.6586], ["O", 0.4034, 0.2405, 0.5168], ["O", 0.5695, 0.4494, 0.2926], ["O", 0.0526, 0.3103, 0.6327], ["O", 0.4247, 0.1139, 0.7912], ["B", 0.6385, 0.7876, 0.1901], ["N", 0.9883, 0.6841, 0.151], ["B", 0.5926, 0.0004, 0.1284], ["N", 0.7479, 0.5945, 0.7831], ["Al", 0.4155, 0.5918, 0.938], ["Al", 0.8117, 0.353, 0.9684], ["B", 0.2593, 0.9787, 0.4181], ["O", 0.5366, 0.6177, 0.834], ["N", 0.1887, 0.5826, 0.6816], ["O", 0.6257, 0.0109, 0.9947], ["Al", 0.8097, 0.9326, 0.1567], ["O", 0.2351, 0.2314, 0.8629], ["N", 0.1277, 0.8663, 0.0031], ["O", 0.9533, 0.9441, 0.2007], ["O", 0.5712, 0.0001, 0.3695], ["N", 0.5228, 0.2325, 0.947], ["B", 0.9255, 0.6178, 0.5905], ["Al", 0.9485, 0.3625, 0.7273], ["Al", 0.2027, 0.2216, 0.0176], ["O", 0.7429, 0.8218, 0.2468], ["B", 0.0724, 0.5548, 0.7306], ["O", 0.7763, 0.4689, 0.4523], ["Al", 0.0258, 0.9596, 0.3402], ["Al", 0.2548, 0.8265, 0.9102], ["Al", 0.2743, 0.4627, 0.0613], ["N", 0.3301, 0.0791, 0.4107], ["N", 0.0535, 0.2753, 0.0078], ["N", 0.6784, 0.7582, 0.9125], ["B", 0.2536, 0.8592, 0.2653], ["Al", 0.4254, 0.36, 0.6186], ["O", 0.8288, 0.8581, 0.0274], ["N", 0.8203, 0.9322, 0.6011], ["Al", 0.3139, 0.3469, 0.8138], ["N", 0.5795, 0.2954, 0.1353], ["B", 0.9189, 0.8766, 0.542], ["B", 0.8143, 0.3821, 0.5408], ["B", 0.7568, 0.0234, 0.5326], ["O", 0.0474, 0.4624, 0.7924], ["Al", 0.9759, 0.5935, 0.02], ["B", 0.2471, 0.6897, 0.718], ["O", 0.4299, 0.5344, 0.0841], ["B", 0.4899, 0.2804, 0.4414], ["B", 0.5541, 0.333, 0.2507], ["O", 0.9686, 0.5429, 0.5094], ["O", 0.9874, 0.0862, 0.6356], ["O", 0.132, 0.8607, 0.2628]]}, "structure_after_r2scan": {"lattice_angstrom": [[11.227, 0.177, 0.068], [0.177, 11.762, -0.058], [0.068, -0.058, 11.523]], "sites_fractional": [["O", 0.3781, 0.6145, 0.3125], ["Al", 0.0609, 0.8336, 0.1336], ["O", 0.5999, 0.943, 0.7601], ["O", 0.329, 0.8561, 0.1721], ["Al", 0.5048, 0.575, 0.2158], ["O", 0.9698, 0.9138, 0.8132], ["Al", 0.8019, 0.7664, 0.3819], ["Al", 0.8633, 0.182, 0.3814], ["B", 0.8661, 0.5628, 0.4345], ["O", 0.0046, 0.8169, 0.6084], ["B", 0.2908, 0.5623, 0.2726], ["N", 0.7017, 0.0445, 0.1962], ["N", 0.9628, 0.6259, 0.7025], ["N", 0.9056, 0.4623, 0.022], ["B", 0.986, 0.2236, 0.9308], ["O", 0.6205, 0.5269, 0.6282], ["B", 0.9347, 0.6468, 0.2344], ["B", 0.6811, 0.0325, 0.3298], ["B", 0.8677, 0.6291, 0.7972], ["O", 0.3135, 0.697, 0.9484], ["Al", 0.6515, 0.8804, 0.6231], ["O", 0.3042, 0.3136, 0.0909], ["Al", 0.0787, 0.1058, 0.5226], ["O", 0.5981, 0.6837, 0.1925], ["B", 0.7259, 0.5093, 0.6883], ["N", 0.5114, 0.2458, 0.3298], ["O", 0.2193, 0.5016, 0.2202], ["O", 0.1669, 0.7612, 0.7827], ["Al", 0.6192, 0.4902, 0.4547], ["O", 0.9251, 0.8565, 0.4228], ["N", 0.7705, 0.0567, 0.4136], ["O", 0.3568, 0.7125, 0.7049], ["Al", 0.0767, 0.9772, 0.9053], ["O", 0.5795, 0.633, 0.4367], ["O", 0.5457, 0.3671, 0.505], ["B", 0.6564, 0.656, 0.8483], ["O", 0.6699, 0.8135, 0.4658], ["Al", 0.6807, 0.1346, 0.9154], ["Al", 0.2937, 0.0922, 0.8629], ["O", 0.7716, 0.2107, 0.0142], ["Al", 0.3609, 0.9673, 0.0785], ["B", 0.5811, 0.3209, 0.0082], ["N", 0.4746, 0.0586, 0.1532], ["Al", 0.0126, 0.7799, 0.7587], ["Al", 0.7212, 0.2002, 0.1615], ["B", 0.0208, 0.4075, 0.0267], ["O", 0.7689, 0.0565, 0.7962], ["O", 0.5681, 0.7466, 0.6165], ["O", 0.4134, 0.8999, 0.9431], ["O", 0.6535, 0.3996, 0.96], ["N", 0.2879, 0.0995, 0.026], ["Al", 0.5708, 0.8912, 0.9126], ["O", 0.9025, 0.2865, 0.856], ["O", 0.6147, 0.1675, 0.7729], ["O", 0.8477, 0.2781, 0.4989], ["B", 0.6554, 0.0568, 0.7302], ["N", 0.864, 0.6251, 0.325], ["Al", 0.4244, 0.1925, 0.0735], ["B", 0.2723, 0.4952, 0.6503], ["Al", 0.4632, 0.0872, 0.3119], ["B", 0.1679, 0.2954, 0.6144], ["B", 0.6023, 0.7246, 0.5004], ["N", 0.9053, 0.6977, 0.8945], ["B", 0.8045, 0.7752, 0.945], ["O", 0.827, 0.6628, 0.5295], ["O", 0.5853, 0.8746, 0.1249], ["O", 0.4601, 0.3201, 0.7625], ["O", 0.3277, 0.4668, 0.91], ["O", 0.3954, 0.5131, 0.628], ["O", 0.8165, 0.2507, 0.2596], ["O", 0.318, 0.8777, 0.376], ["O", 0.0075, 0.1127, 0.9089], ["Al", 0.4886, 0.6269, 0.6818], ["B", 0.4963, 0.2079, 0.8159], ["O", 0.6523, 0.0487, 0.5998], ["N", 0.204, 0.1964, 0.5486], ["B", 0.3121, 0.1667, 0.4946], ["O", 0.1505, 0.9747, 0.4633], ["Al", 0.8983, 0.0108, 0.7226], ["O", 0.2134, 0.9756, 0.8234], ["O", 0.0029, 0.1046, 0.3846], ["O", 0.1136, 0.4893, 0.0274], ["N", 0.2609, 0.3738, 0.6557], ["N", 0.8139, 0.4229, 0.6546], ["O", 0.4136, 0.2345, 0.5225], ["O", 0.5637, 0.4497, 0.293], ["O", 0.0505, 0.3112, 0.6314], ["O", 0.4182, 0.1225, 0.7872], ["B", 0.6358, 0.7899, 0.1892], ["N", 0.994, 0.6874, 0.1447], ["B", 0.594, 0.0017, 0.1235], ["N", 0.7496, 0.5897, 0.7844], ["Al", 0.4144, 0.5903, 0.9424], ["Al", 0.8041, 0.3592, 0.9696], ["B", 0.2679, 0.9766, 0.4233], ["O", 0.5361, 0.6183, 0.8363], ["N", 0.1888, 0.5825, 0.6804], ["O", 0.6276, 0.0134, 0.9911], ["Al", 0.8119, 0.9261, 0.1553], ["O", 0.2279, 0.2405, 0.8652], ["N", 0.1338, 0.8752, 0.0064], ["O", 0.9561, 0.9369, 0.2061], ["O", 0.5741, 0.9983, 0.365], ["N", 0.5204, 0.2314, 0.9465], ["B", 0.929, 0.6151, 0.5806], ["Al", 0.949, 0.3639, 0.7316], ["Al", 0.196, 0.2279, 0.0205], ["O", 0.7439, 0.8185, 0.2454], ["B", 0.0723, 0.5519, 0.7271], ["O", 0.7803, 0.468, 0.4476], ["Al", 0.0297, 0.9522, 0.3461], ["Al", 0.2591, 0.8302, 0.9069], ["Al", 0.2734, 0.4613, 0.0668], ["N", 0.3347, 0.0776, 0.4134], ["N", 0.0439, 0.2863, 0.0199], ["N", 0.6806, 0.7601, 0.9067], ["B", 0.2666, 0.8578, 0.2701], ["Al", 0.4301, 0.3581, 0.6204], ["O", 0.8324, 0.8565, 0.0228], ["N", 0.8169, 0.9281, 0.5975], ["Al", 0.3082, 0.3521, 0.8155], ["N", 0.5743, 0.2936, 0.1353], ["B", 0.9201, 0.8652, 0.5462], ["B", 0.8178, 0.3807, 0.5363], ["B", 0.7542, 0.0203, 0.5294], ["O", 0.0498, 0.4631, 0.7929], ["Al", 0.9797, 0.5976, 0.0134], ["B", 0.2419, 0.689, 0.7185], ["O", 0.4242, 0.5355, 0.0899], ["B", 0.4968, 0.2775, 0.4439], ["B", 0.5512, 0.3336, 0.2509], ["O", 0.9758, 0.5409, 0.4986], ["O", 0.9833, 0.0874, 0.6345], ["O", 0.1416, 0.8544, 0.2693]]}, "run_times": ["r²SCAN and HSE06 on the channel's crystal in our DFT code (8 atoms): 8 s on 16 vCPUs (Intel Xeon).", "melt, quench and vibrations of the glass with PET-MAD, 6 runs (134 atoms): 3,518 to 6,356 s each on 4 vCPUs (AMD EPYC).", "r²SCAN relaxation of the glass in our DFT code, 6 runs (134 atoms): 129 to 418 s each on 16 vCPUs (AMD EPYC, Intel Xeon).", "levels of the glass in our DFT code, once with HSE06 and twice with dielectric-dependent PBE0, 6 runs (134 atoms): 173 to 423 s each on 16 vCPUs (AMD EPYC, Intel Xeon).", "melt and quench of the insulator on the channel with PET-MAD, 10 runs (303 atoms): 1,075 to 1,946 s each on 16 vCPUs (AMD EPYC, Intel Xeon).", "r²SCAN relaxation of the stack in our DFT code, 10 runs (399 atoms): 224 to 490 s each on 16 vCPUs (Intel Xeon)."]}